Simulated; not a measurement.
{"formula": "HgAl2Cl8", "space_group": "C2/c", "property": "band gap", "method": {"name": "HSE06, without phonons or spin–orbit coupling, but for the values that name the coupling", "program": "dft", "known_error": "In our tests on 150 semiconductors to which it gave 1 to 4 eV, HSE06 missed the measured gap by 0.3 eV on average, and was up to about 1 eV too narrow in ionic ones."}, "notes": ["The change that spin–orbit coupling makes to the gap is from HSE06 made self-consistent with it."], "caution": "The crystal's structure or ground state is in some doubt; see the notes after the results.", "values": {"band_gap_eV": 3.95, "gap_type": "direct", "valence_top_at": "Γ", "conduction_bottom_at": "Γ", "least_direct_gap_eV": 3.95, "band_gap_with_spin_orbit_eV": 3.94, "least_direct_gap_with_spin_orbit_eV": 3.94}, "structure": {"cell": {"a": 17.164, "b": 7.723, "c": 11.791, "beta": 132.18}, "sites": [["Hg", "4e", 0, 0.0319, 0.25], ["Al", "8f", 0.0913, 0.2644, 0.0341], ["Cl", "8f", 0.07, 0.234, 0.6779], ["Cl", "8f", 0.0996, 0.2706, 0.2268], ["Cl", "8f", 0.1632, 0.4896, 0.0425], ["Cl", "8f", 0.166, 0.0297, 0.0423]], "relaxed_in": "r²SCAN+rVV10", "starting_structure": "a calculated one from the Alexandria database"}, "ground_state": {"method": "r²SCAN+rVV10", "program": "dft", "energy_above_hull_meV_per_atom": 31, "band_gap_eV": 3.05, "band_gap_with_spin_orbit_eV": 3.05, "magnetic_order": "none"}, "notes_on_the_results": {"notes": ["The remaining notes are on the crystal's structure and ground state.", "The crystal's relaxation moved far from the starting structure."]}, "run_times": {"this_property": ["HSE06 single point with band energies (22 atoms, 16 k-points, bands at 4 k-points): 20 s on 16 vCPUs (AMD EPYC).", "HSE06 single point (22 atoms, 12 k-points): 25 s on 16 vCPUs (Intel Xeon).", "HSE06+SOC single point (22 atoms, 12 k-points): 92 s on 16 vCPUs (AMD EPYC).", "Together these used 37 vCPU-minutes."]}}